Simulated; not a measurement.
{"material": "amorphous Y₀.₇Hf₀.₃O₁.₂N₀.₃ on GaN", "family": "amorphous insulators on GaN and silicon carbide", "design": {"channel": "GaN", "host": "Y", "guest": "Hf", "share": 0.3, "nitrogen": 0.2}, "what": "one cell of amorphous Y₀.₇Hf₀.₃O₁.₂N₀.₃", "formula": "Hf12Y28N12O48", "method": "Quenched from the melt with the learned potential PET-MAD, which also gave the vibrations, and relaxed with its cell in r²SCAN (our DFT code). The gap with vibrations is from one snapshot, so its difference from the gap at rest is noisy. A gap is at Γ. It passes over one filled level for every 20 anions, and up to as many empty ones that are spread over fewer than ten atoms. The optical permittivity is from r²SCAN in VASP.", "check_against_measurements": {"summary": "Barriers for holes were compared with 18 photoemission values from three groups, mostly of simple oxides on GaN. A change of insulator within one group's values was 0.63 eV off, against 1.03 eV for predicting no change, but among the metal oxides alone it was hardly better than predicting no change. Barriers for electrons failed the same check (1.6 eV off, no better than no change), and oxynitrides, the interface's own dipole and the other properties are unchecked.", "properties": {"barrier for holes": {"bar": "missed, with an error in a change of 0.63 eV, where 0.5 was allowed and predicting no change gives 1.03", "least_change_taken_as_resolved": "0.65 eV"}}, "failed": {"barrier for electrons": "an error in a change of 1.63 eV, against a bar of 0.50 and 1.60 for predicting no change"}}, "known_limit": "Against 12 measured cases on GaN and SiC, ten of this method's conduction edges were within about 0.8 eV, as often high as low. MgO's was about 3 eV too low, and that of an oxide of Al and Ti 1.5 eV too high. So a change in the barrier for electrons between insulators was no better than predicting none.", "caveats": ["By our own rule, a cell is partly crystallised if its cations' strongest Bragg peak is over half a perfect crystal's. Glassy ones have 0.15 to 0.4 of it, and some lie between.", "The hybrid's gaps of these glasses can miss those of real films by about 2 eV either way. Silica's is 9.9 eV against a measured 8.9 (Afanas'ev and Stesmans, 2000), and MgO's barriers on GaN are 2.3 eV for holes and 0.1 for electrons, against a measured 1.2 and 2.8 (Supardan and colleagues, 2019)."], "quench_ps": 14.1, "partly_crystallised": false, "density_g_cm3": 6.309, "optical_permittivity_zz": 4.447, "gap_ev": {"r2scan": 3.198, "hse06": 3.99, "dielectric_dependent_pbe0": 4.523, "dielectric_dependent_pbe0_with_vibrations": 4.446}, "cations": {"Hf": {"anions_around": 5.583, "median_bond_angstrom": 2.09}, "Y": {"anions_around": 6.143, "median_bond_angstrom": 2.306}}, "largest_force_left_ev_angstrom": 0.029, "structure_from_learned_potential": {"lattice_angstrom": [[11.363, 0.0, 0.0], [0.0, 11.363, 0.0], [0.0, 0.0, 11.363]], "sites_fractional": [["O", 0.3421, 0.4513, 0.389], ["Hf", 0.959, 0.0042, 0.6718], ["Y", 0.3941, 0.2254, 0.01], ["Hf", 0.8453, 0.3411, 0.2813], ["O", 0.9607, 0.7983, 0.1046], ["O", 0.8944, 0.1465, 0.5869], ["O", 0.7813, 0.4231, 0.9691], ["Hf", 0.0309, 0.941, 0.1799], ["Hf", 0.4149, 0.5838, 0.8737], ["Y", 0.6719, 0.5384, 0.0926], ["O", 0.8625, 0.3934, 0.4552], ["N", 0.2978, 0.252, 0.1825], ["Y", 0.9105, 0.1738, 0.9549], ["Y", 0.1584, 0.4557, 0.9302], ["O", 0.1329, 0.5897, 0.5126], ["O", 0.3095, 0.3704, 0.6391], ["O", 0.2444, 0.7827, 0.556], ["O", 0.5838, 0.2483, 0.0595], ["Y", 0.5022, 0.7922, 0.5909], ["N", 0.8587, 0.922, 0.8181], ["Y", 0.714, 0.8319, 0.9389], ["Hf", 0.829, 0.7617, 0.6793], ["O", 0.9071, 0.6497, 0.5569], ["O", 0.7804, 0.2006, 0.8119], ["N", 0.5185, 0.1343, 0.831], ["Y", 0.7572, 0.2945, 0.5943], ["O", 0.4581, 0.2402, 0.4604], ["Y", 0.561, 0.0783, 0.4249], ["O", 0.0307, 0.7721, 0.7091], ["Y", 0.0137, 0.604, 0.1618], ["N", 0.0529, 0.0717, 0.0618], ["O", 0.6783, 0.7074, 0.6018], ["Y", 0.9984, 0.4651, 0.5771], ["O", 0.6894, 0.9846, 0.0697], ["O", 0.2545, 0.5806, 0.7918], ["N", 0.0166, 0.5889, 0.9635], ["O", 0.1331, 0.4552, 0.1389], ["Y", 0.1775, 0.047, 0.9131], ["O", 0.4614, 0.6261, 0.6999], ["O", 0.8286, 0.4456, 0.6995], ["N", 0.4223, 0.9372, 0.4622], ["Y", 0.3187, 0.5518, 0.5675], ["Y", 0.2934, 0.8091, 0.0728], ["O", 0.2187, 0.0989, 0.3952], ["Y", 0.4564, 0.2292, 0.6649], ["O", 0.829, 0.2201, 0.1338], ["Hf", 0.0627, 0.7593, 0.5262], ["O", 0.0076, 0.2741, 0.3035], ["O", 0.0582, 0.1249, 0.776], ["Hf", 0.6712, 0.1383, 0.1655], ["O", 0.6305, 0.1401, 0.5924], ["N", 0.8206, 0.9133, 0.5743], ["Y", 0.6954, 0.0442, 0.7404], ["N", 0.806, 0.6635, 0.8349], ["O", 0.1595, 0.8511, 0.9247], ["O", 0.524, 0.4903, 0.2031], ["O", 0.6445, 0.4778, 0.501], ["N", 0.0821, 0.9574, 0.551], ["O", 0.5946, 0.3556, 0.7038], ["Y", 0.9829, 0.7745, 0.9123], ["N", 0.8314, 0.5131, 0.2315], ["O", 0.2453, 0.6636, 0.1993], ["O", 0.3478, 0.4667, 0.9916], ["O", 0.5933, 0.8827, 0.7989], ["O", 0.9452, 0.0144, 0.313], ["Y", 0.6444, 0.5432, 0.7009], ["Y", 0.3274, 0.0544, 0.2319], ["Y", 0.6437, 0.3112, 0.886], ["Y", 0.3208, 0.4783, 0.1908], ["N", 0.3343, 0.9396, 0.7281], ["Hf", 0.8352, 0.896, 0.3976], ["Y", 0.2331, 0.7733, 0.7635], ["O", 0.9805, 0.7825, 0.3699], ["Hf", 0.8928, 0.5003, 0.8645], ["O", 0.0986, 0.2973, 0.5421], ["Hf", 0.4471, 0.9743, 0.8608], ["O", 0.2738, 0.1509, 0.6213], ["O", 0.4243, 0.8429, 0.2089], ["Hf", 0.1635, 0.2681, 0.7125], ["Y", 0.6108, 0.8617, 0.2134], ["O", 0.5755, 0.5118, 0.8946], ["Y", 0.5381, 0.3961, 0.3686], ["N", 0.3501, 0.0202, 0.0109], ["O", 0.392, 0.7506, 0.9173], ["O", 0.7107, 0.003, 0.3214], ["O", 0.4383, 0.6702, 0.4615], ["O", 0.6533, 0.7262, 0.083], ["O", 0.6839, 0.2618, 0.319], ["Y", 0.3243, 0.7701, 0.3528], ["O", 0.5155, 0.0805, 0.2353], ["O", 0.1942, 0.9041, 0.224], ["O", 0.2499, 0.2494, 0.8716], ["Y", 0.028, 0.1358, 0.4402], ["Y", 0.2723, 0.2803, 0.4424], ["Hf", 0.2687, 0.9851, 0.5555], ["O", 0.0613, 0.4139, 0.7564], ["Y", 0.7726, 0.5972, 0.419], ["O", 0.0199, 0.3195, 0.971], ["O", 0.7229, 0.7681, 0.346], ["Y", 0.1035, 0.2623, 0.1428]]}, "structure_after_r2scan": {"lattice_angstrom": [[11.754, 0.266, -0.047], [0.266, 11.116, -0.079], [-0.047, -0.079, 11.222]], "sites_fractional": [["O", 0.3398, 0.4552, 0.3934], ["Hf", 0.9593, 0.0048, 0.6662], ["Y", 0.3909, 0.2287, 0.0114], ["Hf", 0.8402, 0.3339, 0.2832], ["O", 0.9459, 0.8147, 0.0956], ["O", 0.8953, 0.1445, 0.5765], ["O", 0.7807, 0.4137, 0.9654], ["Hf", 0.0335, 0.9497, 0.1648], ["Hf", 0.416, 0.5849, 0.875], ["Y", 0.6658, 0.5305, 0.0976], ["O", 0.8618, 0.3876, 0.4566], ["N", 0.2949, 0.257, 0.1888], ["Y", 0.9027, 0.1964, 0.9624], ["Y", 0.161, 0.468, 0.9301], ["O", 0.1276, 0.5841, 0.5203], ["O", 0.3063, 0.3727, 0.6441], ["O", 0.2429, 0.7742, 0.5454], ["O", 0.5748, 0.2574, 0.0652], ["Y", 0.499, 0.791, 0.6032], ["N", 0.8483, 0.9171, 0.7978], ["Y", 0.7176, 0.8194, 0.9397], ["Hf", 0.8321, 0.7603, 0.6737], ["O", 0.906, 0.6405, 0.5499], ["O", 0.7735, 0.1963, 0.8184], ["N", 0.5099, 0.1341, 0.8376], ["Y", 0.7547, 0.2918, 0.5924], ["O", 0.459, 0.2419, 0.4634], ["Y", 0.5627, 0.0746, 0.4272], ["O", 0.0336, 0.7666, 0.7063], ["Y", 0.9935, 0.6106, 0.1678], ["N", 0.049, 0.0898, 0.0571], ["O", 0.6797, 0.7169, 0.6045], ["Y", 0.996, 0.4613, 0.5774], ["O", 0.6789, 0.983, 0.0651], ["O", 0.256, 0.5888, 0.7966], ["N", 0.0106, 0.5941, 0.9666], ["O", 0.1352, 0.4729, 0.1436], ["Y", 0.1738, 0.056, 0.9148], ["O", 0.4638, 0.6195, 0.7047], ["O", 0.8322, 0.4349, 0.7034], ["N", 0.4282, 0.9336, 0.4649], ["Y", 0.3123, 0.5571, 0.5697], ["Y", 0.2947, 0.8114, 0.0739], ["O", 0.2228, 0.097, 0.3974], ["Y", 0.4582, 0.2331, 0.6659], ["O", 0.8146, 0.2156, 0.1344], ["Hf", 0.0568, 0.7601, 0.5188], ["O", 0.0034, 0.27, 0.2941], ["O", 0.0622, 0.1277, 0.7674], ["Hf", 0.6635, 0.1392, 0.1683], ["O", 0.6329, 0.1302, 0.5976], ["N", 0.8727, 0.8873, 0.5439], ["Y", 0.6841, 0.0441, 0.7584], ["N", 0.8089, 0.6578, 0.8299], ["O", 0.1528, 0.8554, 0.9269], ["O", 0.5233, 0.4944, 0.2128], ["O", 0.6522, 0.4748, 0.5113], ["N", 0.0948, 0.959, 0.5572], ["O", 0.5926, 0.3574, 0.7071], ["Y", 0.9826, 0.7764, 0.9045], ["N", 0.8267, 0.5071, 0.2302], ["O", 0.2733, 0.6675, 0.1992], ["O", 0.3514, 0.4605, 0.9893], ["O", 0.5897, 0.8764, 0.8065], ["O", 0.9507, 0.0116, 0.3049], ["Y", 0.6523, 0.5467, 0.7106], ["Y", 0.3306, 0.0533, 0.2317], ["Y", 0.6365, 0.313, 0.8917], ["Y", 0.324, 0.4774, 0.1928], ["N", 0.3413, 0.9279, 0.7247], ["Hf", 0.8452, 0.8842, 0.3707], ["Y", 0.2244, 0.7792, 0.7588], ["O", 0.987, 0.7594, 0.3471], ["Hf", 0.8996, 0.4882, 0.8701], ["O", 0.1039, 0.2923, 0.5399], ["Hf", 0.4428, 0.9677, 0.8645], ["O", 0.284, 0.1498, 0.6268], ["O", 0.4244, 0.8523, 0.2076], ["Hf", 0.1676, 0.2674, 0.7126], ["Y", 0.6061, 0.8637, 0.2105], ["O", 0.5762, 0.5164, 0.9037], ["Y", 0.5335, 0.4073, 0.3823], ["N", 0.3442, 0.023, 0.0117], ["O", 0.3967, 0.7554, 0.9193], ["O", 0.7124, 0.0032, 0.3165], ["O", 0.4471, 0.6595, 0.468], ["O", 0.6504, 0.7213, 0.0813], ["O", 0.6802, 0.265, 0.3262], ["Y", 0.341, 0.7661, 0.355], ["O", 0.5147, 0.0809, 0.2366], ["O", 0.1911, 0.9121, 0.2147], ["O", 0.2355, 0.2558, 0.8841], ["Y", 0.0346, 0.1323, 0.4364], ["Y", 0.2749, 0.2814, 0.4426], ["Hf", 0.2728, 0.9835, 0.5541], ["O", 0.0646, 0.4188, 0.758], ["Y", 0.7696, 0.5922, 0.4225], ["O", 0.0084, 0.3429, 0.9723], ["O", 0.7268, 0.7621, 0.3345], ["Y", 0.1074, 0.2783, 0.1411]]}, "run_times": ["r²SCAN and HSE06 on the channel's crystal in our DFT code (4 atoms): 11 s on 16 vCPUs (Intel Xeon).", "melt, quench and vibrations of the glass with PET-MAD, 6 runs (100 atoms): 1,545 to 2,049 s each on 4 vCPUs (AMD EPYC).", "r²SCAN relaxation of the glass in our DFT code, 6 runs (100 atoms): 131 to 316 s each on 16 vCPUs (AMD EPYC, Intel Xeon).", "levels of the glass in our DFT code, once with HSE06 and twice with dielectric-dependent PBE0, 6 runs (100 atoms): 417 to 570 s each on 16 vCPUs (Intel Xeon).", "melt and quench of the insulator on the channel with PET-MAD, 10 runs (284 atoms): 1,032 to 2,130 s each on 16 vCPUs (AMD EPYC, Intel Xeon).", "r²SCAN relaxation of the stack in our DFT code, 10 runs (374 atoms): 495 to 1,016 s each on 16 vCPUs (AMD EPYC, Intel Xeon)."]}